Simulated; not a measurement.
{"step": "CHOH* → HCO* + H*", "face": "RuAl(100)", "about": "Part of a network of reactions for the thermal atomic layer deposition of RuAl on itself. The slab was cut from the crystal at rev-vdW-DF2's lattice (a = 2.993 Å), and is 8.8 Å thick, with its lowest 57% of atoms held and Al outermost. In rev-vdW-DF2 it had the lowest surface energy of 8 endings of 5 low-index faces that aren't polar, each in its smallest cell, at chemical potentials midway between those of the film's equilibria with its two neighbouring solids. In rev-vdW-DF2's tests of this slab with Cl, CO and an adatom, a finer k-mesh than the energies' moved an energy of adsorption by up to 0.02 eV (0.9%), a wider cell (where the site was the same) by 0.02 eV (0.9%), and more held layers by 0.02 eV (1.2%), where the percentages are of those energies' mean size.", "method": "Plane-wave PAW DFT in our DFT code. rev-vdW-DF2 made the structures and vibrations, from starts that learned potentials proposed, and r²SCAN+rVV10, optB88-vdW and RPBE are single points on those structures. optB88-vdW is close kin to rev-vdW-DF2, so their agreement shows little, and RPBE has no dispersion, so it binds large fragments too weakly. A star marks what is adsorbed. Each fragment is alone in its cell on a clean face, where a film that grows is crowded and rough. Energies are electronic, with no zero-point energy unless they say so. The slab is Al48Ru36, with its lowest 48 atoms held, in a cell of 1.07 nm² by 25 Å, with a dipole correction. Its k-mesh is 2×2 shifted for structures and 3×3 for energies, which are extrapolated from a Gaussian smearing of 0.2 eV. Each energy had a search for lower electronic states. rev-vdW-DF2's also tested for a magnet, and the other methods have spin only where it found one. Wavenumbers are with the slab held still, so by the reduced mass the stretch of a bond to one of its atoms is too low, by up to about half where that atom is much the lighter. Reactants and products are each at their lowest found, and apart, from runs that aren't among those timed here. Atoms count as bonded within 1.22 times the sum of their covalent radii plus 0.1 Å, and hollows of different stacking aren't told apart.", "search": "The learned potential PET-MAD began 18 scans and 40 guesses with the bonds half made, and refined the lowest, which it also tried at 24 other places. Another learned potential climbed from 32 copies of the lowest tops. DFT tried 2 of the lowest paths, and a lower one may exist. Moves between sites and conformers are taken to be faster than the step. One calculator jumped between all these structures, which is the likely cause of any warning on its trajectory's energy.", "known_errors": ["Against 15 barriers of small molecules on Ru, Rh, Ir and NiAl, derived from measurements (three are those of functionals that match molecular beams, one of them RPBE), the mean absolute error was 0.41 eV (46% of the mean size) in rev-vdW-DF2, 0.50 (55%) in r²SCAN+rVV10, 0.35 (39%) in optB88-vdW and 0.16 (18%) in RPBE. On average rev-vdW-DF2 put the 7 from the gas 0.56 eV (77%) too low, the 5 splittings on the surface 0.29 eV (31%) too low and the 3 recombinations 0.28 eV (22%) too high. In rev-vdW-DF2, 29 differences between them of over 0.2 eV (0.87 on average) were 58% off, and 86% had the right sign. So rev-vdW-DF2 missed our pass mark (0.2 eV and 25%, with differences under 50% off and 85% right in sign). RPBE met it. Trends between faces are barely tested. No measured case had a halogen, a precursor or a large ligand, or was on Mo or a silicide.", "A random 162 steps were searched again on PET-MAD alone, about three times as hard and from another seed. In rev-vdW-DF2 its top was over 0.1 eV lower (about 14% of a typical barrier) in 24, and that much higher in 11. Only 10 of the lower ones were converged saddles that lead to the products, and those were at most 0.5 eV lower.", "As a test of the program alone, VASP made r²SCAN+rVV10 single points on the same structures for 1099 steps of smaller fragments without spin. Its barriers differed from our DFT code's by a mean 0.004 eV (0.6% of their mean size), and by at most 0.03."], "outcome": "The top is a saddle that was converged on DFT's forces, with a negative curvature along its mode. DFT relaxations from its two sides gave the structures before and after it. Those could stop at 0.05 eV/Å, so either may be a shelf and no true minimum.", "top_above_the_reactants_eV": {"rev-vdW-DF2": 0.62, "r²SCAN+rVV10": 0.68, "optB88-vdW": 0.65, "RPBE": 0.65, "range": "0.06 eV, 9% of their mean size (0.06 eV without RPBE)"}, "reaction_energy_eV": {"rev-vdW-DF2": -0.81, "r²SCAN+rVV10": -0.49, "optB88-vdW": -1.02, "RPBE": -0.87, "range": "0.53 eV, 66% of their mean size (0.53 eV without RPBE)", "signs": "agree"}, "rates": {"about": "By transition-state theory, at kT/h over the highest in free energy of the top and the two sides, with no tunnelling, diffusion or count of equivalent paths. Where two fragments meet, a constant is per site, and is to be multiplied by both coverages. The adsorbate's atoms vibrate harmonically on a rigid slab, with imaginary modes and those under 50 cm⁻¹ raised to that, which understates the entropy of what is loosely bound.", "°C": [200, 300, 400], "forward": {"rev-vdW-DF2_zero_point_change_to_the_top_eV": -0.15, "rev-vdW-DF2_prefactor_over_the_top_at_300_°C_per_s": "6.1e+12", "log10_rate_constant_per_s": {"rev-vdW-DF2": [7.7, 8.6, 9.3], "r²SCAN+rVV10": [7.1, 8.1, 8.8], "optB88-vdW": [7.4, 8.4, 9.1], "RPBE": [7.5, 8.4, 9.1], "range": [0.6, 0.5, 0.5], "range_without_RPBE": [0.6, 0.5, 0.5]}}, "backward": {"rev-vdW-DF2_zero_point_change_to_the_top_eV": -0.02, "rev-vdW-DF2_prefactor_over_the_top_at_300_°C_per_s": "1.2e+13", "log10_rate_constant_per_s": {"rev-vdW-DF2": [-2.0, 0.6, 2.5], "r²SCAN+rVV10": [0.7, 2.9, 4.4], "optB88-vdW": [-4.5, -1.4, 0.7], "RPBE": [-2.9, -0.1, 1.9], "range": [5.2, 4.3, 3.7], "range_without_RPBE": [5.2, 4.3, 3.7]}}}, "in_rev-vdW-DF2": {"apart": {"CHOH*": "C to 2 Al and 1 Ru; O to 1 Al", "HCO*": "C to 2 Al; O to 2 Al", "H*": "H to 1 Al"}, "along_the_path": {"before": {"eV_against_the_top_on_the_structures_mesh": -0.62, "parting_O3–H4_Å": 0.98, "bonded": "C to 2 Al and 1 Ru; O to 1 Al"}, "top": {"eV_against_the_top_on_the_structures_mesh": 0.0, "parting_O3–H4_Å": 1.28, "bonded": "C to 2 Al; O to 1 Al; H to 1 Al"}, "after": {"eV_against_the_top_on_the_structures_mesh": -1.3, "parting_O3–H4_Å": 2.46, "bonded": "C to 1 Al; O to 1 Al; H to 1 Ru"}}, "at_the_top": {"bonds_to_the_slab_Å": {"C1–Al(s)": [1.94, 2.41], "O3–Al(s)": [1.85], "H4–Al(s)": [1.97]}, "own_bonds_Å": {"C1–H2": 1.1, "C1–O3": 1.46}, "bader_charge_e": -1.51, "bader_charges_e": {"C1": -0.47, "H2": -0.0, "O3": -1.18, "H4": 0.14}, "work_function_eV": {"clean": 3.36, "with_it": 3.69}, "largest_move_of_a_slab_atom_Å": 0.21, "wavenumbers_cm-1": "1331i 139 245 294 499 536 729 855 1106 1144 1216 2973", "structure_Å": "C1 0.00 0.00 1.34; H2 0.43 0.68 2.09; O3 -1.40 -0.23 1.68; H4 -1.59 -1.25 0.92; Al(s) -2.00 0.48 0.07; Al(s) 0.71 -1.36 0.15"}}, "run_times": ["a search for a fragment's poses with the learned potential PET-MAD (88 atoms): 118 s on 16 vCPUs (AMD EPYC).", "a search for a step's saddles with the learned potential PET-MAD (88 atoms): 762 s on 16 vCPUs (AMD EPYC).", "rev-vdW-DF2 search for a saddle and its ends in our DFT code, with the learned potential PET-MAD choosing the steps (88 atoms): 744 s on 16 vCPUs (AMD EPYC).", "rev-vdW-DF2 relaxation of a slab in our DFT code (84 atoms): 28 s on 16 vCPUs (AMD EPYC).", "rev-vdW-DF2 single point on a slab in our DFT code, with a search for lower electronic states, 3 runs (84 to 88 atoms): 19 to 350 s each on 16 vCPUs (AMD EPYC).", "r²SCAN+rVV10 single point on a slab in our DFT code, with a search for lower electronic states, 2 runs (84 to 88 atoms): 89 to 183 s each on 16 vCPUs (AMD EPYC).", "optB88-vdW single point on a slab in our DFT code, with a search for lower electronic states, 2 runs (84 to 88 atoms): 42 to 56 s each on 16 vCPUs (AMD EPYC).", "RPBE single point on a slab in our DFT code, with a search for lower electronic states, 2 runs (84 to 88 atoms): 21 to 42 s each on 16 vCPUs (AMD EPYC).", "searches for saddles and their ends with a learned potential, and not DFT (88 atoms): 18 s on one shared H100.", "rev-vdW-DF2 force constants of an adsorbate by finite differences in our DFT code (88 atoms): 493 s on 16 vCPUs (AMD EPYC)."]}